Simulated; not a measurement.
{"formula": "Ca4ZrTi3Ge4O20", "space_group": "P-1", "property": "spin–orbit splittings at the band edges", "method": {"name": "r²SCAN with spin–orbit coupling", "program": "dft", "known_error": "In our tests on 11 semiconductors with no atom heavier than tellurium, r²SCAN's split-off energies were typically 5% under the measured ones (in Carrier and Wei, arXiv:cond-mat/0403409), while its gaps are usually too narrow, and its spin splittings have had only one test against measurement (Sakano et al., arXiv:1205.3005)."}, "notes": ["The bands, and so the gap, were made self-consistent with spin–orbit coupling, with no atom moved.", "The crystal has an inversion, which with time reversal keeps every level twofold, so no band's spins are split.", "But for a few atoms, the crystal's cell is nearly 2 copies of a smaller one. The smaller cell's bands and phonon branches are folded into this one's zone, so a gap may be direct, or a state or mode lie at Γ, only by that folding.", "Coordinates of k are in the reciprocal axes of the conventional cell.", "The remaining notes are on the crystal's structure and ground state.", "In a wide-gap oxide of Ti, V, Nb, Ta, Mo or W, the gap in r²SCAN is typically 0 to 15% below the measured edge of absorption, by our tests."], "values": {"r²SCAN_gap_without_the_coupling_eV": 3.42, "r²SCAN_gap_with_the_coupling_eV": 3.42, "valence_top_at": "near k = (−0.44, 0.29, 0.08)", "conduction_bottom_at": "Γ", "valence_spin_splitting_meV": 0, "valence_spin_splitting_coefficient_α_eV_Å": 0, "conduction_spin_splitting_meV": 0, "conduction_spin_splitting_coefficient_α_eV_Å": 0}, "structure": {"cell": {"a": 6.667, "b": 8.081, "c": 7.926, "alpha": 68.1, "beta": 85.53, "gamma": 87.7}, "sites": [["Ca", "2i", 0.1543, 0.1894, 0.526], ["Ca", "2i", 0.3625, 0.3132, 0.9561], ["Zr", "1a", 0, 0, 0], ["Ti", "1h", 0.5, 0.5, 0.5], ["Ti", "2i", 0.25, 0.7503, 0.7436], ["Ge", "2i", 0.1278, 0.5531, 0.1946], ["Ge", "2i", 0.3805, 0.9413, 0.3081], ["O", "2i", 0.0275, 0.3483, 0.2132], ["O", "2i", 0.0458, 0.2726, 0.8349], ["O", "2i", 0.147, 0.946, 0.7917], ["O", "2i", 0.1876, 0.8885, 0.4837], ["O", "2i", 0.2376, 0.4981, 0.402], ["O", "2i", 0.2815, 1.0048, 0.0956], ["O", "2i", 0.3087, 0.605, 0.0084], ["O", "2i", 0.366, 0.5581, 0.6897], ["O", "2i", 0.4543, 0.2402, 0.6623], ["O", "2i", 0.4718, 0.1461, 0.3019]], "relaxed_in": "r²SCAN", "starting_structure": "a calculated one from the Materials Project"}, "ground_state": {"method": "r²SCAN", "program": "dft", "energy_above_hull_meV_per_atom": 5, "magnetic_order": "none"}, "notes_on_the_results": {"notes": ["Without the coupling, neither edge is a threefold level that lies clear of the other bands, so no split-off energy is given."]}, "run_times": {"this_property": ["r²SCAN+SOC single point with band energies (32 atoms, 36 k-points, with a search for the band edges over many further k-points): 36 s on 16 vCPUs (AMD EPYC)."]}}